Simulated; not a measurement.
{"formula": "Tm", "space_group": "P6_3/mmc", "property": "sound speeds, the Debye temperature, and rough estimates of the thermal conductivity", "method": {"name": "Christoffel's equation for sound, starting from the crystal as relaxed in optB86b-vdW", "program": "VASP 6.6.1", "run_in": "optB86b-vdW", "by_quantity": ["Debye temperature, longitudinal speed of sound, transverse speed of sound: optB86b-vdW, from the elastic constants"], "in_general": "The elastic constants, from strained cells in the ground state's own method, give the speeds and the Debye temperature. Cahill's model gives the conductivity of a glass, and Slack's formula a rough one for the crystal, with no scattering calculated and the anharmonicity guessed from Poisson's ratio. In our test on 51 measured crystals, with r²SCAN's elastic constants, Slack's was typically off by a factor of 2.6, either way. The ground state's own program gives the stresses. Our own scripts fit the elastic constants to them, and apply the published formulas.", "caveats": ["Our PAW files hold the 4f electrons of Tm in the core, as those of a trivalent ion, so its 4f moments and levels are left out unless a method treats that shell by name."]}, "values": {"longitudinal_sound_speed_of_a_polycrystal_in_km/s": 3.08, "shear_sound_speed_of_a_polycrystal_in_km/s": 1.83, "Debye_mean_of_the_sound_speeds_in_km/s": 2.02, "highest_sound_speed_in_any_direction_in_km/s": 3.17, "lowest_sound_speed_in_any_direction_in_km/s": 1.79, "acoustic_impedance_of_a_polycrystal_in_MRayl": 29.6, "Debye_temperature_from_the_elastic_constants_in_K": 195, "least_lattice_thermal_conductivity_at_300_K_by_Cahill's_model_in_W/(m_K)": 0.38, "lattice_thermal_conductivity_at_300_K_by_Slack's_formula_in_W/(m_K)": null}, "structure": {"cell": {"a": 3.515, "c": 5.457}, "sites": [["Tm", "2c", "1/3", "2/3", 0.25]], "relaxed_in": "optB86b-vdW", "starting_structure": "a measured one from the Crystallography Open Database"}, "notes_on_the_results": {"notes": ["Sound, from the elastic constants by VASP's optB86b-vdW: in a polycrystal 3.08 km/s lengthwise and 1.83 in shear, from a bulk modulus of 48.4 GPa, a shear modulus of 32.0 GPa and a density of 9.61 g/cm³. Its acoustic impedance is 29.6 MRayl.", "The three waves' speeds in km/s are 3.08, 1.81 and 1.79 along a; 3.17, 1.79 and 1.79 along c. Over all directions they range from 1.79 to 3.17.", "Debye temperature: 195 K, from a mean speed of 2.02 km/s, which is over the single crystal's directions and weights the slowest waves most.", "Cahill's model gives 0.38 W/(m K) at 300 K for the conductivity that its lattice would have as a glass, which is roughly the least that it could have.", "In optB86b-vdW it is a metal, whose electrons carry and scatter heat, so Slack's estimate is left out."]}, "run_times": {"this_calculation": ["The learned potential PET-OMat, finite-difference Hessian to precondition DFT's relaxation, 4 runs (2 atoms): 1 to 13 s each on 4 vCPUs (AMD EPYC), summing to 27 s.", "VASP, optB86b-vdW relaxation in a fixed cell for the elastic constants, 4 runs (2 atoms, 7,935 k-points): from 61 s (1 step) to 6.5 min (3 steps) on 16 vCPUs, summing to 11 min.", "Together these used 3.0 vCPU-hours."]}}